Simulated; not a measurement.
{"formula": "LiPm2FeO6", "space_group": "R-3", "property": "effective masses", "method": {"name": "r²SCAN+U without spin–orbit coupling or phonons, as the bare bands' conductivity masses, averaged over each edge's carriers at 300 K", "program": "Our DFT code and BoltzTraP2 26.3.1"}, "notes": ["A carrier's mass is the harmonic mean over directions.", "The distance to the next band is the least at one k-point, among the states within 0.1 eV of the edge.", "The masses are averaged over magnetic domains.", "Real 4f levels, which are left out, can lie within the gap, and then take the place of a band edge.", "The moments are held in their order, which a real crystal may have lost at 300 K. Another order, even of nearly the same energy, can halve or double a heavy mass.", "These masses can depend strongly on the U, and with the same U two codes differed by a quarter in one of our tests. Real carriers in such a crystal may hop as small polarons, which are left out.", "The remaining notes are on the crystal's structure and ground state.", "Pm is calculated as trivalent, with its 4f electrons held in the core, so their moment and levels are left out. Its PAW file is pslibrary's, regenerated with an added f projector that was set by agreement with VASP.", "In our tests on oxides, the gap in r²SCAN with a U missed measured ones by 0.5 eV on average, and was about as often too wide as too narrow.", "r²SCAN+U can choose the wrong magnetic order, or give one to a crystal that really has none."], "caution": "Some of these results are doubtful; see the notes after them.", "values": {"electron_mass_mₑ": 3.2, "electron_masses_by_direction_mₑ": {"in the ab plane": 4.5, "along c": 2.0}, "electron_density_of_states_mass_mₑ": 3.9, "effective_density_of_conduction_states_at_300_K_per_cm3": 1.9e+20, "distance_to_the_next_conduction_band_of_its_spin_eV": 0.11, "hole_mass_mₑ": 1.7, "hole_masses_by_direction_mₑ": {"in the ab plane": 3.6, "along c": 0.83}, "hole_density_of_states_mass_mₑ": 2.2, "effective_density_of_valence_states_at_300_K_per_cm3": 8e+19, "distance_to_the_next_valence_band_of_its_spin_eV": 0.19}, "structure": {"cell": {"a": 5.421, "c": 12.729}, "sites": [["Li", "3a", 0, 0, 0], ["Pm", "6c", 0, 0, 0.2501], ["Fe", "3b", 0, 0, 0.5], ["O", "18f", 0.0188, 0.443, 0.2486]], "relaxed_in": "r²SCAN+U (U = 2.5 eV on Fe)", "starting_structure": "a guess, made by putting other elements into another crystal's structure, and relaxing or resizing it with learned potentials"}, "ground_state": {"method": "r²SCAN+U", "program": "our DFT code", "energy_above_hull_meV_per_atom": 0, "magnetic_order_without_4f_moments": "antiferromagnetic"}, "notes_on_the_results": {"notes": ["The magnetic cell is twice as large as the crystal's primitive cell. That folds the bands, so the next band can be the same one, brought from another wavevector."], "on_the_method": {"known_error": "We have no test on magnets or on bands as narrow as its electrons', whose masses depend strongly on the functional and the U, and whose real carriers often hop as small polarons."}}, "run_times": {"this_property": ["Our DFT code, r²SCAN+U single point with band energies, 5 runs (20 atoms, 216 k-points, spin-polarised): from 22 s (bands at 320 k-points) to 2.0 min (bands at 307 k-points) on 16 vCPUs, summing to 4.8 min.", "BoltzTraP2, band interpolation and Boltzmann transport (20 atoms, 20 bands, 654 irreducible k-points): 14 s on 4 vCPUs (Intel Xeon).", "Together these used 78 vCPU-minutes."]}}